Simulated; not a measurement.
{"formula": "CaZn7O8", "space_group": "P3m1", "property": "vacancy", "of": {"defect": "O vacancy", "site": ["O", "3d", 0.8196, 0.1804, 0.8735], "charge": 0}, "method": {"name": "r²SCAN supercell, relaxed in a fixed cell", "program": "dft", "known_error": "In 25 pure metals the vacancy's energy was 0.3 eV from the measured one on average and up to 1.1 eV off, and O's in twelve oxides 0.8 eV and up to 1.9; no alloy or metallic compound was checked, and of magnetic compounds only two oxides, whose O vacancies were 0.3 and 0.9 eV too high."}, "notes": ["It is in a supercell of 96 atoms that repeats every 10.5 Å.", "In the compound the chemical potential of O is at most its element's, and wherever it is lower, the vacancy costs less by as much.", "Only the neutral defect was calculated, though in a crystal with a gap a charged one may cost less.", "An element's sites are numbered in the order in which the structure lists them.", "The remaining notes are on the crystal's structure and ground state.", "The gap of an oxide of Zn, Cd, In or tetravalent Sn in r²SCAN is often half the real one."], "structure": {"cell": {"a": 6.603, "c": 5.249}, "sites": [["Ca", "1a", 0, 0, 0], ["Zn", "1b", "1/3", "2/3", 0.4979], ["Zn", "3d", 0.5001, 0.4999, 0.9969], ["Zn", "3d", 0.8285, 0.1715, 0.5015], ["O", "1a", 0, 0, 0.4311], ["O", "1b", "1/3", "2/3", 0.88], ["O", "3d", 0.4987, 0.5013, 0.3769], ["O", "3d", 0.8196, 0.1804, 0.8735]], "relaxed_in": "r²SCAN", "starting_structure": "a calculated one, made by putting other elements into a structure from the Materials Project or the Crystallography Open Database and relaxing it with the learned potential PET-OMat"}, "values": {"formation_energy_with_its_atom_put_in_its_element_eV": 4.2, "the_same_with_no_atom_moved_eV": 4.66, "element_as": "O₂ molecules", "change_of_net_moment_muB": 0.0}, "ground_state": {"method": "r²SCAN", "program": "dft", "energy_above_hull_meV_per_atom": 39, "magnetic_order": "none"}, "notes_on_the_results": {"notes": ["Of the sites that DFT relaxed, the cheapest is O4.", "Relaxing moves the nearest atoms: 3 Zn by 0.27 Å inwards on average; 1 Ca by 0.03 Å inwards. The distances that shorten by 0.4 Å or more, to under 3.6 Å, are 2 Zn–Zn from 3.21 to 2.72 Å and 1 Zn–Zn from 3.30 to 2.82 Å.", "The crystal's gap in r²SCAN is 1.55 eV, and the vacancy leaves 2.0 electrons in it, about 0.5 eV above the valence band.", "A learned potential (PET-OMat) gave DFT its first guesses, and found no other low minimum by pushing the atoms around this vacancy. From the undistorted crystal, DFT reached the same energy. Also relaxed: O3, 0.06 eV higher (its largest move is Zn's 0.29 Å and its highest filled level lies about 0.4 eV above the valence band); O2, 0.09 eV higher (its largest move is Zn's 0.19 Å and its highest filled level lies about 0.4 eV above the valence band); O1, 0.39 eV higher (its largest move is Ca's 0.25 Å, its shortest new contact is Ca–O at 2.55 Å and its highest filled level lies about 0.6 eV above the valence band)."]}, "run_times": {"this_property": ["The learned potential PET-OMat, relaxations of a supercell with a vacancy (95 atoms, 4 defect positions): 87 s on 16 vCPUs (AMD EPYC).", "r²SCAN relaxation in a fixed cell, 6 runs (2×2×2 k-mesh): from 21 s (95 atoms, 5 steps) to 45 s (95 atoms, 6 steps) on 16 vCPUs (AMD EPYC), summing to 3.6 min.", "r²SCAN single point, 17 runs (95 atoms): from 17 s (2×2×2 k-mesh) to 58 s (3×3×3 k-mesh) on 16 vCPUs (AMD EPYC), summing to 9.8 min.", "r²SCAN single point, 2 runs (16 atoms): 10 s (48 k-points) and 18 s (162 k-points) on 4 vCPUs (AMD EPYC).", "Together these used 4.0 vCPU-hours.", "Its runs, timed or not, include those on the perfect crystal, but not any shared ones behind its element's energy."]}}